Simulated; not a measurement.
{"formula": "Sr2In2Bi3", "space_group": "C2/m", "property": "orbital make-up of the electronic states", "method": {"name": "r²SCAN+rVV10, with Löwdin's projections of the states", "program": "our DFT code", "known_error": "In our tests on 61 crystals, our DFT code and VASP agreed within 0.05 eV on a centre and 1 point on a share nine times in ten, but another choice of orbitals often changes a share by 10 to 60% of itself, and typically moves a centre by 0.1 eV, or by 0.3 for an early metal's d and 0.7 for a metal's p."}, "notes": ["Our DFT code projects the states on free atoms' orbitals, made orthogonal by Löwdin's method, and our own script averages over energy, so counts and shares are approximate.", "A shell's centre is the mean energy of the middle 80% of its filled states, over all its element's atoms, and its marks are the means around their 10% and 90% points. Its count includes its share of the bonds, so a formally empty shell has one too.", "Energies are from the Fermi level, and states are counted down to −17 eV. A shell may have gaps between its marks, so its centre is a mean and needn't be a level. Weight in a distant band can pull a mark far out, and the centre too.", "Densities of states are of both spins, and are converged to about 5%, except beside narrow peaks and in dips. Those at the Fermi level are averaged over about 0.1 eV, so beside a steep edge they take in its tail.", "The rest of the states lies in shells that aren't named, such as most elements' outer s, or in no orbital, as between the atoms. Most metals' empty p shells aren't projected on, so their neighbours' counts and shares take in part of that weight.", "The empty d shell of Sr is projected on for the shares, and not for the counts.", "The d shell of Sr is wide enough to take in part of the neighbours' states, so its weight at the Fermi level can be too high.", "These states are calculated without spin–orbit coupling, which would split Bi 6p and In 5p."], "structure": {"cell": {"a": 17.102, "b": 4.787, "c": 14.507, "beta": 125.66}, "sites": [["Sr", "4i", 0.0919, 0, 0.3305], ["Sr", "4i", 0.1409, 0, 0.0486], ["In", "4i", 0.2463, 0, 0.6896], ["In", "4i", 0.4283, 0, 0.329], ["Bi", "4i", 0.1661, 0, 0.8276], ["Bi", "4i", 0.3468, 0, 0.4651], ["Bi", "4i", 0.4547, 0, 0.8621]], "relaxed_in": "r²SCAN+rVV10", "starting_structure": "a calculated one from the Alexandria database"}, "values": {"filled_shells": {"In 5s": {"electrons_per_atom": 1.4, "centre_eV": -5.25, "lower_mark_eV": -8.6, "upper_mark_eV": -1.2}, "In 5p": {"electrons_per_atom": 1.8, "centre_eV": null, "lower_mark_eV": null, "upper_mark_eV": -1.1}, "Bi 6s": {"electrons_per_atom": 1.7, "centre_eV": -10.98, "lower_mark_eV": -11.7, "upper_mark_eV": -7.3}, "Bi 6p": {"electrons_per_atom": 3.9, "centre_eV": -2.39, "lower_mark_eV": -5.2, "upper_mark_eV": -0.8}}, "states_at_the_fermi_level_per_eV_per_atom": 0.19, "mean_states_per_eV_per_atom_in_ranges_from_the_fermi_level": {"−1.5 to 0 eV": 0.41, "−0.3 to 0 eV": 0.2, "0 to 0.3 eV": 0.25, "0 to 1.5 eV": 0.4}, "shares_at_the_fermi_level_percent": {"Bi 6p": 42, "Sr 4d": 16, "In 5s": 16, "In 5p": 14, "Bi 6s": 4, "the rest": 7}, "states_at_the_fermi_level_per_eV_per_atom_of_its_element": {"Sr 4d": 0.11, "In 5s": 0.11, "In 5p": 0.095, "Bi 6s": 0.019, "Bi 6p": 0.19}}, "ground_state": {"method": "r²SCAN+rVV10", "program": "our DFT code", "energy_above_hull_meV_per_atom": 51, "magnetic_order": "none"}, "notes_on_the_results": {"notes": ["Part of In 5p lies far down, among the s bands, which pull its lower mark down to −11.1 eV, and can pull its centre too, which comes out at −3.71 eV, so neither is given as a value.", "Within 1.5 eV of the Fermi level the density of states, per eV and atom and averaged over about 0.1 eV, is highest (0.67) at the upper end of that range. Within 1.5 eV of the Fermi level it is lowest (0.18) at −0.05 eV."]}, "run_times": {"this_property": ["Our DFT code, r²SCAN+rVV10 single point with density of states, 2 runs (14 atoms, 8×8×8 k-mesh, 15×15×15 k-mesh for the density of states): 4.2 to 5.4 min each on 16 vCPUs (AMD EPYC).", "Of these, the runs added for the analysis of the shells (methods run: r²SCAN+rVV10) used 86 vCPU-minutes.", "Of these, the runs added for the analysis of the Fermi level (methods run: r²SCAN+rVV10) used 67 vCPU-minutes.", "A calculation may also rest on runs that weren't added for it."]}}